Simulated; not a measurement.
{"formula": "La3Al2MoO9", "space_group": "P-3m1", "property": "effective masses", "method": {"name": "r²SCAN+U without spin–orbit coupling or phonons, as the bare bands' conductivity masses, averaged over each edge's carriers at 300 K", "program": "The DFT code and BoltzTraP2 26.3.1"}, "notes": ["A carrier's mass is the harmonic mean over directions.", "The distance to the next band is the least at one k-point, among the states within 0.1 eV of the edge.", "The masses are averaged over magnetic domains.", "The moments are held in their order, which a real crystal may have lost at 300 K. Another order, even of nearly the same energy, can halve or double a heavy mass.", "Values are capped at 50 mₑ. A heavier mass is only rough, and the interpolation's noise can make it far too light.", "These masses can depend strongly on the U, and with the same U two codes differed by a quarter in one of our tests. Real carriers in such a crystal may hop as small polarons, which are left out.", "The remaining notes are on the crystal's structure and ground state.", "The gap in r²SCAN+U may be too narrow, but a U on Mo or W can also open a gap in a crystal that is really a metal.", "r²SCAN+U can choose the wrong magnetic order, or give one to a crystal that really has none."], "caution": "Some of these results are doubtful; see the notes after them.", "values": {"electron_mass_mₑ": 0.65, "electron_masses_by_direction_mₑ": {"in the ab plane": 0.66, "along c": 0.64}, "electron_density_of_states_mass_mₑ": 0.93, "effective_density_of_conduction_states_at_300_K_per_cm3": 2.3e+19, "distance_to_the_next_conduction_band_of_its_spin_eV": 0.0, "hole_mass_mₑ": 3.7, "hole_masses_by_direction_mₑ": {"in the ab plane": 2.6, "along c": "over 50"}, "hole_density_of_states_mass_mₑ": 8.1, "effective_density_of_valence_states_at_300_K_per_cm3": 5.7e+20, "distance_to_the_next_valence_band_of_its_spin_eV": 0.18}, "structure": {"cell": {"a": 5.455, "c": 6.795}, "sites": [["La", "1a", 0, 0, 0], ["La", "2d", "1/3", "2/3", 0.3219], ["Al", "2d", "1/3", "2/3", 0.8408], ["Mo", "1b", 0, 0, 0.5], ["O", "3e", 0.5, 0, 0], ["O", "6i", 0.1729, 0.8271, 0.683]], "relaxed_in": "r²SCAN+U (U = 2.7 eV on Mo)", "starting_structure": "a calculated one from the Alexandria database"}, "ground_state": {"method": "r²SCAN+U", "program": "dft", "energy_above_hull_meV_per_atom": 73, "magnetic_order": "antiferromagnetic"}, "notes_on_the_results": {"notes": ["Holes: 2.56 mₑ in the ab plane and 54 along c, with a harmonic mean of 3.75. Their density-of-states mass, with all bands and valleys, is 8.05 mₑ. At the edge's own wavevector, the next band of its spin lies 0.27 eV lower. Among the states within 0.1 eV of the edge, that vertical distance falls to about 0.18 eV.", "The magnetic cell is twice as large as the crystal's primitive cell. That folds the bands, so the next band can be the same one, brought from another wavevector.", "The remaining notes are on the crystal's structure and ground state.", "A non-collinear magnetic order, of which none was calculated, is likely to be lower."], "on_the_method": {"known_error": "We have no test on magnets or on bands as narrow as its holes', whose masses depend strongly on the functional and the U, and whose real carriers often hop as small polarons."}}, "run_times": {"this_property": ["r²SCAN+U single point with band energies, 5 runs (30 atoms, 144 k-points, spin-polarised): from 37 s (bands at 43 k-points) to 2.2 min (bands at 320 k-points) on 16 vCPUs (AMD EPYC), summing to 7.6 min.", "BoltzTraP2, band interpolation and Boltzmann transport (30 atoms, 10 bands, 554 irreducible k-points): 6 s on 4 vCPUs (Intel Xeon).", "Together these used 2.0 vCPU-hours."]}}